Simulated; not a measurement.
{"material": "amorphous Hf₅₅Al₃₃Si₁₂ oxide", "family": "amorphous high-κ oxides", "design": {"base": "Hf", "second": "Si", "second_percent": 12, "third": "Al", "third_percent": 33, "fourth": null, "fourth_percent": 0, "nitrogen": 0}, "nominal_atomic_percent": {"Al": 11.64, "Hf": 19.4, "O": 64.73, "Si": 4.23}, "method": "One cell of this glass, which learned potentials quenched from the melt and DFT then relaxed. One cell's values scatter about the glass's. Springs kept the hot anions from pairing. So fast a quench leaves more disorder than a real glass has, and the composition may really crystallise or unmix. VASP then calculated the cells in r²SCAN+rVV10 at one k-point, without spin. A cell counts as relaxed if no force is over 0.15 eV/Å. A learned potential proposes how the ions follow a strain or a field, and directions in which it slides are pinned. That can leave one cell's modulus a fifth too high. The moduli are Voigt's averages, an upper bound. Neighbours are counted within 1.32 times the cation's usual distance to its three nearest anions, and their means are over the cations. The mean bond length averages each kind of bond's median. The formation energy is from the elements' crystals and molecules, whose runs had their own cutoff and k-meshes, with no correction. The electrons' responses are plain r²SCAN's. The spectrum is of independent electrons on a finer mesh, with the empty bands raised by HSE06's shift. Tauc's line is fitted where α is 30,000 to 200,000 per cm, and no gap is given where it ends well below the cells' lowest transitions. The index is at 633 nm, from ε∞ in a finite field, with that spectrum's dispersion.", "check_against_measurements": {"summary": "Against measurements on dense films and bulk glasses of oxides and oxynitrides, this method's mean error, and its root-mean-square error in a change, were: density 1% low and 5% (45 cases); Young's modulus 18% low and 21% (29 cases); index 1% high and 3% (34 cases); dielectric constant κ 3% low and 37% (76 cases); Tauc gap 13% low and 23% (31 cases, and 1 with no value). Over amorphous materials of all sorts, they were 1% high and 2% for 50 bond lengths, and 1% high and 13% for 53 coordination numbers. No formation energy or thermal conductivity was compared.", "properties": {"density": {"bar": "met", "least_change_taken_as_resolved": "12%"}, "Young's modulus": {"bar": "missed, with an error in a change of 21% (23% among films), against a bar of 11% and 64% for predicting no change", "least_change_taken_as_resolved": "26%"}, "refractive index": {"bar": "missed, with an error in a change of 4.1% among films, against a bar of 3.5% and 19% for predicting no change", "least_change_taken_as_resolved": "7%"}, "dielectric constant κ": {"bar": "missed, with an error in a change of 37% (45% among films), against a bar of 15% and 90% for predicting no change", "least_change_taken_as_resolved": "57%"}, "Tauc gap": {"bar": "missed, with an error in a change of 23%, against a bar of 9% and 39% for predicting no change", "least_change_taken_as_resolved": "26%"}, "mean bond length": {"bar": "missed, with an error in a change of 2.7% among films, against a bar of 2% and 22% for predicting no change", "least_change_taken_as_resolved": "4%"}, "mean coordination number": {"bar": "missed, with an error in a change of 13% (15% among films), against a bar of 10% and 69% for predicting no change", "least_change_taken_as_resolved": "17%"}}}, "atoms_in_the_cell": {"Al": 12, "Hf": 20, "O": 66, "Si": 4}, "density_g_per_cm3": 6.719, "youngs_modulus_gpa": 111.139, "mean_coordination": 5.278, "mean_bond_length_angstrom": 1.975, "formation_energy_ev_per_atom": -3.463, "static_dielectric_constant": 13.179, "refractive_index": 1.887, "tauc_gap_ev": 5.802, "bulk_modulus_gpa": 80.063, "shear_modulus_gpa": 43.802, "electronic_dielectric_constant": 3.479, "hse06_gap_between_levels_at_gamma_ev": 5.526, "failures": [], "structure_from_the_learned_potential": {"cubic_cell_side_angstrom": 10.829, "positions_angstrom": {"Al": [[6.448, 3.866, 3.683], [2.717, 2.581, 2.174], [0.539, 7.104, 1.947], [0.251, 3.998, 1.408], [0.316, 8.148, 4.862], [1.107, 10.081, 1.294], [3.047, 6.237, 10.427], [1.941, 0.382, 4.197], [8.756, 1.567, 0.183], [10.37, 5.932, 6.827], [0.982, 1.118, 6.959], [4.877, 7.219, 8.114]], "Hf": [[6.792, 5.65, 6.127], [9.382, 5.315, 3.554], [3.361, 8.548, 3.093], [5.361, 9.98, 6.211], [10.554, 6.061, 10.245], [5.886, 6.966, 0.595], [8.753, 10.592, 5.982], [3.024, 6.832, 5.712], [5.75, 2.496, 6.7], [1.255, 7.989, 8.303], [9.161, 2.941, 6.059], [5.217, 0.814, 3.195], [7.171, 4.317, 9.33], [3.359, 3.139, 8.631], [1.487, 3.678, 4.764], [6.612, 8.34, 3.605], [8.118, 7.562, 8.486], [10.05, 10.355, 9.083], [6.445, 10.248, 9.301], [8.712, 8.988, 0.91]], "O": [[3.133, 7.736, 7.583], [10.004, 8.174, 9.118], [8.657, 5.895, 9.568], [0.417, 2.436, 5.841], [5.756, 0.537, 7.79], [1.055, 5.643, 1.109], [9.054, 9.911, 2.616], [7.13, 8.344, 10.247], [9.777, 3.424, 7.942], [7.518, 4.011, 7.096], [3.571, 1.637, 9.824], [7.51, 7.665, 1.891], [1.034, 9.964, 8.403], [8.132, 3.941, 4.353], [5.075, 8.014, 2.233], [8.128, 10.747, 10.515], [5.128, 10.57, 10.723], [7.674, 1.586, 6.262], [5.674, 5.2, 2.793], [10.527, 10.005, 0.282], [3.877, 6.019, 1.148], [10.0, 9.323, 5.262], [4.507, 7.193, 9.872], [5.702, 8.817, 7.936], [9.39, 1.587, 1.798], [2.293, 5.069, 5.876], [0.366, 5.948, 8.356], [10.259, 4.792, 5.516], [2.048, 8.394, 4.651], [10.656, 7.006, 3.575], [3.431, 6.48, 3.68], [7.093, 9.472, 5.452], [1.652, 7.302, 10.116], [8.282, 9.729, 8.022], [6.275, 2.368, 2.922], [4.913, 6.462, 6.388], [10.036, 7.493, 0.874], [10.762, 3.98, 10.296], [1.301, 2.323, 8.372], [1.633, 8.477, 1.964], [0.29, 4.128, 3.271], [5.71, 4.04, 5.288], [4.029, 1.545, 1.556], [1.372, 2.687, 1.179], [5.183, 0.882, 5.218], [0.666, 7.266, 6.353], [2.335, 2.043, 3.837], [3.328, 10.507, 3.328], [5.453, 3.425, 8.527], [0.603, 0.099, 2.891], [1.902, 0.133, 5.889], [8.723, 6.623, 6.824], [10.096, 0.656, 7.278], [9.443, 4.866, 1.664], [4.734, 8.637, 4.783], [3.722, 2.612, 6.775], [6.351, 5.211, 0.033], [3.218, 4.085, 2.92], [7.491, 6.611, 4.445], [10.133, 1.512, 9.833], [7.758, 2.746, 10.283], [6.421, 10.207, 2.876], [6.495, 6.285, 8.184], [2.957, 4.874, 9.393], [9.397, 1.053, 4.436], [2.541, 10.51, 0.488]], "Si": [[9.763, 0.522, 2.95], [3.786, 0.622, 0.181], [10.737, 2.863, 9.105], [4.081, 5.394, 2.636]]}}, "structure_relaxed_by_dft": {"cubic_cell_side_angstrom": 10.775, "positions_angstrom": {"Al": [[6.445, 3.873, 3.627], [2.709, 2.556, 2.173], [0.495, 7.08, 1.942], [0.281, 3.981, 1.423], [0.295, 8.143, 4.832], [1.08, 10.056, 1.281], [3.045, 6.247, 10.352], [1.977, 0.349, 4.196], [8.681, 1.556, 0.222], [10.358, 5.891, 6.788], [0.993, 0.97, 7.014], [4.856, 7.179, 8.06]], "Hf": [[6.768, 5.598, 6.09], [9.377, 5.25, 3.571], [3.317, 8.505, 3.007], [5.164, 9.921, 6.198], [10.529, 6.041, 10.182], [5.88, 6.909, 0.612], [8.61, 10.523, 5.983], [3.019, 6.853, 5.66], [5.701, 2.474, 6.623], [1.247, 8.019, 8.231], [9.163, 2.862, 6.066], [5.235, 0.814, 3.143], [7.146, 4.277, 9.252], [3.33, 3.137, 8.556], [1.535, 3.622, 4.813], [6.55, 8.295, 3.619], [8.074, 7.517, 8.435], [9.948, 10.334, 9.045], [6.392, 10.188, 9.238], [8.634, 8.952, 0.933]], "O": [[3.146, 7.816, 7.515], [9.977, 8.174, 9.018], [8.631, 5.861, 9.51], [0.477, 2.352, 5.869], [5.663, 0.525, 7.738], [1.056, 5.636, 1.114], [9.054, 9.813, 2.661], [7.105, 8.286, 10.198], [9.73, 3.43, 7.941], [7.485, 3.964, 7.056], [3.585, 1.617, 9.729], [7.47, 7.605, 1.904], [1.01, 10.042, 8.289], [8.101, 3.915, 4.363], [5.05, 7.996, 2.2], [8.07, 10.687, 10.468], [5.104, 10.495, 10.687], [7.593, 1.571, 6.213], [5.669, 5.226, 2.748], [10.451, 9.956, 0.273], [3.848, 6.019, 1.131], [9.906, 9.272, 5.299], [4.505, 7.178, 9.808], [5.708, 8.755, 7.878], [9.329, 1.547, 1.828], [2.299, 5.084, 5.871], [0.41, 5.951, 8.305], [10.26, 4.712, 5.513], [2.01, 8.401, 4.578], [10.57, 6.988, 3.569], [3.392, 6.458, 3.642], [6.945, 9.437, 5.449], [1.66, 7.319, 10.035], [8.206, 9.699, 7.989], [6.287, 2.375, 2.862], [4.882, 6.412, 6.362], [9.956, 7.454, 0.848], [10.734, 3.977, 10.264], [1.299, 2.279, 8.372], [1.579, 8.448, 1.925], [0.351, 4.092, 3.284], [5.675, 4.018, 5.219], [4.024, 1.547, 1.532], [1.363, 2.643, 1.173], [5.14, 0.864, 5.164], [0.686, 7.256, 6.31], [2.352, 2.009, 3.83], [3.358, 10.454, 3.291], [5.409, 3.412, 8.444], [0.617, 0.09, 2.912], [1.981, 0.078, 5.891], [8.705, 6.564, 6.785], [9.968, 0.707, 7.244], [9.409, 4.797, 1.687], [4.648, 8.542, 4.748], [3.652, 2.621, 6.682], [6.295, 5.155, 10.772], [3.244, 4.047, 2.904], [7.453, 6.583, 4.439], [10.06, 1.514, 9.826], [7.681, 2.701, 10.227], [6.45, 10.151, 2.832], [6.472, 6.239, 8.133], [2.946, 4.875, 9.33], [9.348, 1.05, 4.465], [2.52, 10.464, 0.476]], "Si": [[9.725, 0.5, 2.987], [3.772, 0.625, 0.166], [10.695, 2.844, 9.092], [4.062, 5.378, 2.61]]}}, "run_times": ["melt and quench on the learned potential PET-MAD-S 1.6 (with VASP's single points, to correct its pressure), 6 runs (97 to 102 atoms): 2,794 to 6,369 s each on 4 vCPUs (AMD EPYC, Intel Xeon).", "r²SCAN+rVV10 relaxation in VASP, 6 runs (97 to 102 atoms): 291 to 1,040 s each on 16 vCPUs (AMD EPYC, Intel Xeon).", "r²SCAN response to a field in VASP, 4 runs (99 to 102 atoms): 579 to 2,015 s each on 16 vCPUs (AMD EPYC, Intel Xeon).", "r²SCAN+rVV10 force constants in VASP, 4 runs (99 to 102 atoms): 578 to 918 s each on 16 vCPUs (AMD EPYC, Intel Xeon).", "r²SCAN+rVV10 elastic constants in VASP, 6 runs (97 to 102 atoms): 773 to 1,188 s each on 16 vCPUs (AMD EPYC, Intel Xeon).", "HSE06 levels in VASP, 4 runs (99 to 102 atoms): 214 to 366 s each on 16 vCPUs (AMD EPYC, Intel Xeon).", "r²SCAN optical spectrum in VASP, 4 runs (99 to 102 atoms): 369 to 752 s each on 16 vCPUs (AMD EPYC, Intel Xeon)."]}